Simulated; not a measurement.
{"formula": "Ca3AuGa3", "space_group": "C2/m", "property": "Bader charges", "method": {"name": "r²SCAN, with Bader's analysis of the density", "program": "our DFT code", "known_error": "In our tests on over 100 crystals, our DFT code's and VASP's mean charges of an element differed by 0.01 e in the median, and by about 0.3 e at most, in perchlorates, where our DFT code's match a calculation with all the electrons."}, "notes": ["Sites are numbered by element in the order of the structure's list, and are given only where an element's atoms differ by 0.05 e or more.", "A Bader charge is not an oxidation state: in a salt it's usually smaller, and in an alloy it also counts how the atoms share the space.", "Our own script averages the atoms' charges, and gives any maximum of the density on a bond between two like atoms of a non-metal or metalloid to those atoms.", "Electrons between the atoms, as in an electride, count as an atom's unless the density has a maximum there.", "The values leave out spin–orbit coupling."], "structure": {"cell": {"a": 10.873, "b": 4.506, "c": 14.684, "beta": 110.17}, "sites": [["Ca", "4i", 0.035, 0, 0.3828], ["Ca", "4i", 0.1074, 0, 0.9241], ["Ca", "4i", 0.2467, 0, 0.2303], ["Au", "4i", 0.2513, 0, 0.6075], ["Ga", "4i", 0.3646, 0, 0.4599], ["Ga", "4i", 0.3998, 0, 0.9227], ["Ga", "4i", 0.4586, 0, 0.7685]], "relaxed_in": "r²SCAN", "starting_structure": "a calculated one from the Alexandria database"}, "values": {"mean_charges_e": {"Ca": 1.37, "Au": -1.41, "Ga": -0.89}, "charges_of_unlike_sites_e": {"Ca1": 1.39, "Ca2": 1.34, "Ca3": 1.36, "Ga1": -0.18, "Ga2": -1.37, "Ga3": -1.14}, "mean_basin_volumes_Å3": {"Ca": 15.4, "Au": 30.8, "Ga": 30.6}}, "ground_state": {"method": "r²SCAN", "program": "our DFT code", "energy_above_hull_meV_per_atom": 38, "magnetic_order": "none"}, "run_times": {"this_property": ["Our DFT code, r²SCAN single point with Bader charges (14 atoms, 288 k-points): 21 s on 16 vCPUs (AMD EPYC)."]}}